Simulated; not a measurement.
{"material": "amorphous SiO₂/largely crystalline HfO₂ with an oxide layer of 75% Ti and 25% Nb", "family": "dipole layers between amorphous silica and largely crystalline hafnia", "design": {"dopant": "Ti", "codopant": "Nb", "share": 25}, "added_cations_1e14_per_cm2": {"Nb": 1.81, "Ti": 5.44}, "method": "Learned potentials made this structure. NEP89 quenched the two films, and PET-MAD relaxed them, and then, with every mass set to 25 u, melted the middle of the stack at 5000 K, held it at 3200 K for 4.5 ps, cooled it to 1400 K in 9 ps and then to 100 K, and relaxed it. r²SCAN at 500 eV (PAW, Γ point, dipole correction) then relaxed it for up to 12 steps, towards 0.12 eV/Å. Atoms tagged 0 stayed where the potentials put them, and those tagged 2 moved as one body. The undoped stacks' and crystalline oxides' values were calculated beforehand in the DFT code, with the same PAW files. A threshold shift is the vacuum step of a blank, which is the same stack with a layer of HfO₂, less this stack's.", "check_against_measurements": "This method missed its check: for six elements, differences between mean shifts were 0.32 V off, where 0.25 was allowed and predicting no change gives 0.44. That supports a large change's direction, and not its size. The other quantities are unchecked. No measured shift was compared for Nb. Measured with Ti alone, in other stacks: about +0.25 V for 1 nm of its oxide (Maeng et al., Applied Physics Letters 96, 082905, 2010).", "limits": "There is no silicon channel, gate metal or fixed charge, and the layer was put at the interface by hand. The potentials have no explicit long-range electrostatics. PET-MAD's energies favour large dipoles more than r²SCAN's do, so it probably exaggerates differences between layers. The slab's free faces can set its gap. The melt's height is fixed by an assumed volume for each oxide, which the added thickness mostly repeats.", "note": "This is one small glass. Its step scatters from glass to glass by 0.6 to 1.2 V, depending on the layer, so only the mean of many is a prediction. A state's shares are as the DFT code divides it among the atoms, and another division would give other shares.", "zero_of_the_shifts": "The blank only adds HfO₂ to HfO₂, which should shift nothing, yet its vacuum step lies 0.26 ± 0.05 V from that of the stack with no layer, for an unknown cause. So the zero of these shifts is unsure by about that much, and those from the blank were mostly more negative than the measured ones. This layer's mean shift is negative from the blank and positive from the stack with no layer, so the calculation doesn't show which way it moves a threshold.", "threshold_shift_of_all_cells_V": {"mean": -0.107, "standard_error": 0.066, "cells": 125, "mean_from_the_stack_with_no_layer": 0.155}, "r2SCAN": {"vacuum_step_hafnia_less_silica_eV": -1.102, "slab_gap_eV": 2.738, "highest_filled_state_shares": {"Si": 0.0, "O": 0.95, "Hf": 0.05, "Ti": 0.0, "Nb": 0.0}, "lowest_empty_state_shares": {"Si": 0.01, "O": 0.21, "Hf": 0.01, "Ti": 0.73, "Nb": 0.05}, "threshold_shift_V": -0.682, "largest_force_left_eV_per_angstrom": 0.082, "dopants": {"Nb": {"effective_coordination_number": 4.67, "oxygen_bond_angstrom": 1.924, "share_of_its_oxygens_on_Si": 0.2, "share_of_its_oxygens_on_Hf": 0.8}, "Ti": {"effective_coordination_number": 3.91, "oxygen_bond_angstrom": 1.844, "share_of_its_oxygens_on_Si": 0.5, "share_of_its_oxygens_on_Hf": 0.5}}, "Si_O_Si_bridges": 39, "oxygens_on_one_Si": 20, "O_O_bonds": 0}, "structure_from_the_learned_potentials": {"cell_angstrom": [10.5, 10.5, 29.0], "elements": "Si Si Si O O Si O Si O O O O O Si O Si O Si O O O Si O O Si O O O O O Si Si Si O Si Si O Si O O O O Si O Si O O O O O Si Si O O O Si Si O O O Si O O Si O O O O O O O O O O Hf O Hf Hf Hf O O Hf O O O O O O Hf Hf O Hf Hf O O Hf Hf O O Hf Hf Hf O O O Hf O Hf O Hf Hf O O O O O Hf O O Hf O O O O O O O O O O Hf O O O O O Hf O O Hf O O O Hf Ti O O O Ti O O Ti O O Nb O Nb O O O O Ti O O O Ti Ti O O", "tags": "0111111110000101010111011111001000110011111001111100000000010000100101112111222211211221122121221212212121112212111211221111212112112221212222211111111111111111111111111", "positions_angstrom": [[6.223, 4.49, 6.451], [6.381, 4.322, 9.532], [7.106, 2.527, 10.917], [8.38, 2.849, 14.979], [9.141, 7.232, 12.765], [1.303, 5.247, 10.654], [1.15, 4.889, 9.089], [9.495, 7.225, 11.187], [6.129, 7.153, 11.557], [4.187, 0.811, 5.801], [7.568, 8.087, 5.903], [6.368, 3.982, 7.979], [7.666, 4.291, 5.704], [2.795, 6.654, 12.537], [9.73, 7.758, 7.384], [3.268, 0.445, 11.513], [4.166, 2.169, 7.995], [4.052, 0.379, 14.41], [9.373, 4.705, 7.638], [8.244, 9.857, 16.541], [0.861, 4.268, 17.144], [6.683, 7.516, 20.014], [4.89, 8.663, 6.256], [7.286, 2.438, 12.521], [10.364, 6.912, 13.791], [5.981, 5.844, 9.64], [8.271, 7.17, 10.164], [6.463, 9.176, 10.407], [3.679, 10.112, 8.094], [10.27, 10.38, 7.111], [7.221, 10.268, 9.382], [9.988, 9.17, 8.125], [6.169, 7.696, 6.712], [6.127, 0.39, 8.276], [6.659, 7.345, 9.915], [8.402, 1.942, 13.594], [9.416, 6.224, 5.354], [9.2, 7.764, 5.849], [10.078, 3.102, 10.028], [1.536, 3.92, 11.618], [2.415, 9.648, 11.037], [10.365, 5.887, 10.993], [0.957, 9.572, 10.318], [8.571, 9.499, 8.802], [10.389, 3.931, 8.65], [3.827, 7.884, 12.691], [7.58, 1.088, 10.304], [7.804, 3.869, 10.248], [2.519, 6.271, 10.966], [9.866, 2.177, 12.86], [9.216, 4.729, 6.008], [3.746, 9.859, 6.474], [6.428, 7.874, 8.335], [5.076, 3.48, 5.846], [2.205, 9.547, 5.934], [0.645, 10.102, 5.778], [0.906, 2.618, 6.109], [0.977, 9.071, 8.745], [0.717, 1.18, 5.306], [5.624, 3.094, 10.404], [3.995, 2.358, 6.375], [5.842, 6.102, 6.413], [2.51, 2.918, 5.983], [4.596, 0.791, 8.757], [4.314, 0.796, 10.343], [0.59, 2.769, 7.729], [10.373, 3.712, 5.432], [5.148, 6.699, 15.134], [10.183, 8.895, 5.083], [1.336, 7.011, 13.132], [4.256, 0.043, 12.785], [1.682, 3.797, 14.508], [9.817, 4.688, 22.095], [10.195, 7.233, 17.642], [4.226, 4.926, 15.202], [10.17, 5.553, 19.619], [1.068, 0.553, 22.388], [6.317, 8.461, 23.485], [2.813, 3.215, 23.487], [6.317, 9.935, 22.096], [4.436, 3.338, 14.046], [8.218, 0.17, 18.537], [6.316, 1.963, 21.902], [1.354, 0.519, 20.245], [1.239, 8.153, 19.912], [4.565, 1.918, 23.86], [1.067, 1.923, 23.86], [2.292, 5.83, 19.082], [6.026, 1.949, 19.813], [9.816, 3.217, 23.487], [2.818, 9.938, 22.101], [9.703, 7.458, 19.741], [6.314, 3.213, 23.487], [8.092, 0.431, 14.063], [1.067, 7.171, 23.861], [9.82, 8.466, 23.489], [1.377, 9.778, 18.723], [2.817, 1.965, 21.902], [2.596, 6.42, 15.819], [4.566, 0.551, 22.387], [4.564, 5.8, 22.38], [3.792, 8.049, 16.323], [6.32, 7.211, 21.898], [4.627, 5.819, 20.285], [8.062, 1.918, 23.858], [7.472, 3.061, 17.035], [10.422, 8.55, 11.006], [2.729, 1.985, 19.764], [8.068, 7.168, 23.854], [1.066, 5.804, 22.384], [5.094, 4.863, 18.598], [1.063, 4.365, 23.914], [1.252, 3.224, 19.646], [3.021, 8.742, 18.073], [3.327, 9.684, 15.24], [4.565, 4.359, 23.908], [10.157, 3.831, 18.76], [8.954, 4.344, 17.011], [9.823, 1.967, 21.904], [2.817, 8.464, 23.487], [4.488, 0.765, 20.242], [7.727, 0.837, 20.284], [5.224, 8.256, 19.864], [6.63, 6.558, 18.434], [8.065, 4.361, 23.91], [6.571, 1.288, 17.88], [9.819, 9.938, 22.1], [6.798, 3.717, 18.858], [2.876, 1.48, 14.61], [6.316, 4.685, 22.095], [3.382, 7.439, 19.716], [7.825, 8.651, 19.535], [4.568, 7.166, 23.854], [2.815, 7.215, 21.9], [9.827, 7.217, 21.901], [10.068, 5.515, 14.502], [8.065, 5.8, 22.383], [9.896, 9.535, 18.579], [2.813, 4.687, 22.098], [8.066, 0.55, 22.387], [4.569, 9.608, 23.912], [8.065, 9.61, 23.913], [1.069, 9.613, 23.917], [10.276, 3.816, 15.439], [0.437, 2.228, 11.333], [4.277, 6.595, 17.737], [3.385, 5.334, 13.269], [10.382, 8.172, 14.817], [1.766, 0.846, 16.093], [7.924, 6.41, 20.383], [3.627, 4.202, 17.063], [5.476, 8.57, 12.256], [6.11, 4.712, 16.447], [6.414, 8.845, 13.772], [6.54, 6.835, 16.566], [0.405, 1.844, 15.794], [9.758, 8.573, 16.511], [5.808, 8.641, 16.511], [9.034, 2.055, 18.157], [4.362, 3.194, 19.475], [0.382, 0.586, 10.52], [2.275, 5.42, 17.389], [2.363, 1.075, 17.842], [8.152, 7.322, 15.943], [5.517, 0.659, 15.046], [2.774, 3.308, 13.265], [6.903, 9.961, 15.083], [0.887, 9.755, 16.589], [2.346, 1.683, 12.009]]}, "structure_after_r2SCAN": {"cell_angstrom": [10.5, 10.5, 29.0], "elements": "Si Si Si O O Si O Si O O O O O Si O Si O Si O O O Si O O Si O O O O O Si Si Si O Si Si O Si O O O O Si O Si O O O O O Si Si O O O Si Si O O O Si O O Si O O O O O O O O O O Hf O Hf Hf Hf O O Hf O O O O O O Hf Hf O Hf Hf O O Hf Hf O O Hf Hf Hf O O O Hf O Hf O Hf Hf O O O O O Hf O O Hf O O O O O O O O O O Hf O O O O O Hf O O Hf O O O Hf Ti O O O Ti O O Ti O O Nb O Nb O O O O Ti O O O Ti Ti O O", "tags": "0111111110000101010111011111001000110011111001111100000000010000100101112111222211211221122121221212212121112212111211221111212112112221212222211111111111111111111111111", "positions_angstrom": [[6.223, 4.49, 6.451], [6.396, 4.329, 9.532], [7.142, 2.548, 10.909], [8.483, 2.912, 14.939], [9.197, 7.217, 12.74], [1.364, 5.267, 10.591], [1.169, 4.892, 9.037], [9.542, 7.23, 11.162], [6.244, 7.156, 11.571], [4.187, 0.811, 5.801], [7.568, 8.087, 5.903], [6.368, 3.982, 7.979], [7.666, 4.291, 5.704], [2.866, 6.701, 12.442], [9.73, 7.758, 7.384], [3.301, 0.446, 11.507], [4.166, 2.169, 7.995], [4.181, 0.435, 14.364], [9.373, 4.705, 7.638], [8.385, 9.911, 16.486], [1.001, 4.313, 17.075], [6.845, 7.572, 19.938], [4.89, 8.663, 6.256], [7.367, 2.474, 12.506], [10.46, 6.971, 13.741], [6.001, 5.85, 9.657], [8.325, 7.167, 10.127], [6.488, 9.17, 10.39], [3.679, 10.112, 8.094], [10.27, 10.38, 7.111], [7.229, 10.281, 9.374], [9.988, 9.17, 8.125], [6.169, 7.696, 6.712], [6.127, 0.39, 8.276], [6.71, 7.342, 9.904], [8.496, 1.988, 13.57], [9.416, 6.224, 5.354], [9.2, 7.764, 5.849], [10.105, 3.124, 10.039], [1.623, 3.94, 11.547], [2.434, 9.663, 11.03], [10.435, 5.911, 10.957], [0.973, 9.594, 10.312], [8.571, 9.499, 8.802], [10.389, 3.931, 8.65], [3.893, 7.937, 12.59], [7.579, 1.095, 10.3], [7.835, 3.874, 10.205], [2.581, 6.299, 10.879], [9.961, 2.241, 12.856], [9.216, 4.729, 6.008], [3.746, 9.859, 6.474], [6.428, 7.874, 8.335], [5.076, 3.48, 5.846], [2.205, 9.547, 5.934], [0.645, 10.102, 5.778], [0.906, 2.618, 6.109], [0.977, 9.071, 8.745], [0.717, 1.18, 5.306], [5.648, 3.12, 10.43], [3.995, 2.358, 6.375], [5.842, 6.102, 6.413], [2.51, 2.918, 5.983], [4.596, 0.791, 8.757], [4.34, 0.802, 10.335], [0.59, 2.769, 7.729], [10.373, 3.712, 5.432], [5.29, 6.762, 15.039], [10.183, 8.895, 5.083], [1.416, 7.06, 13.048], [4.33, 0.072, 12.747], [1.835, 3.861, 14.455], [9.982, 4.755, 22.014], [10.365, 7.31, 17.556], [4.37, 4.995, 15.083], [10.362, 5.634, 19.553], [1.233, 0.62, 22.307], [6.482, 8.529, 23.404], [2.978, 3.282, 23.407], [6.482, 10.003, 22.015], [4.566, 3.401, 13.914], [8.374, 0.244, 18.47], [6.481, 2.03, 21.822], [1.53, 0.557, 20.166], [1.399, 8.2, 19.826], [4.73, 1.986, 23.78], [1.232, 1.991, 23.78], [2.536, 5.865, 18.976], [6.182, 2.025, 19.741], [9.981, 3.284, 23.407], [2.983, 10.005, 22.021], [9.859, 7.526, 19.674], [6.478, 3.281, 23.406], [8.222, 0.473, 14.034], [1.232, 7.239, 23.78], [9.985, 8.533, 23.408], [1.528, 9.831, 18.64], [2.982, 2.033, 21.821], [2.747, 6.488, 15.735], [4.731, 0.619, 22.306], [4.729, 5.867, 22.3], [3.953, 8.107, 16.26], [6.485, 7.279, 21.818], [4.811, 5.887, 20.21], [8.227, 1.986, 23.778], [7.611, 3.129, 16.976], [10.431, 8.583, 11.002], [2.885, 2.038, 19.682], [8.232, 7.236, 23.773], [1.231, 5.872, 22.304], [5.213, 4.928, 18.522], [1.228, 4.433, 23.833], [1.407, 3.275, 19.556], [3.179, 8.795, 18.004], [3.467, 9.737, 15.185], [4.73, 4.427, 23.828], [10.304, 3.901, 18.707], [9.106, 4.397, 16.962], [9.988, 2.035, 21.823], [2.982, 8.531, 23.406], [4.655, 0.839, 20.162], [7.885, 0.908, 20.211], [5.378, 8.308, 19.786], [6.8, 6.639, 18.351], [8.23, 4.428, 23.829], [6.728, 1.354, 17.806], [9.984, 10.005, 22.02], [6.925, 3.79, 18.789], [3.021, 1.548, 14.567], [6.481, 4.752, 22.014], [3.535, 7.506, 19.649], [7.987, 8.718, 19.484], [4.733, 7.234, 23.773], [2.98, 7.282, 21.82], [9.992, 7.285, 21.821], [10.219, 5.579, 14.484], [8.23, 5.867, 22.302], [10.051, 9.605, 18.492], [2.978, 4.755, 22.018], [8.231, 0.617, 22.307], [4.734, 9.676, 23.831], [8.23, 9.677, 23.832], [1.234, 9.681, 23.837], [10.412, 3.861, 15.383], [0.507, 2.256, 11.322], [4.484, 6.659, 17.624], [3.483, 5.397, 13.178], [10.485, 8.275, 14.711], [1.9, 0.906, 16.024], [8.086, 6.457, 20.3], [3.773, 4.267, 16.933], [5.566, 8.59, 12.214], [6.266, 4.768, 16.357], [6.504, 8.92, 13.716], [6.684, 6.865, 16.486], [0.526, 1.896, 15.725], [9.9, 8.643, 16.432], [5.966, 8.7, 16.422], [9.187, 2.124, 18.102], [4.495, 3.255, 19.372], [0.419, 0.613, 10.507], [2.415, 5.463, 17.275], [2.505, 1.134, 17.767], [8.293, 7.392, 15.877], [5.648, 0.721, 14.986], [2.894, 3.361, 13.187], [7.017, 9.999, 15.047], [1.044, 9.809, 16.502], [2.396, 1.699, 11.987]]}, "run_times": ["melt and quench of 2 cells with the learned potential PET-MAD, 64 runs (169 atoms): 2,472 to 5,498 s each on 4 vCPUs (AMD EPYC, Intel Xeon).", "r²SCAN relaxation, 127 runs (169 atoms): 113 to 826 s each on 16 vCPUs (AMD EPYC, Intel Xeon).", "HSE06 single point, 4 runs (169 atoms): 507 to 950 s each on 16 vCPUs (AMD EPYC, Intel Xeon)."]}